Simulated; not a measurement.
{"formula": "CuTa2S6", "space_group": "C2/m", "property": "band gap", "method": {"name": "HSE06, without phonons or spin–orbit coupling", "program": "dft", "known_error": "We have no test on such magnets, and in our tests on 44 magnetic insulators of 3d metals HSE06 missed the measured gap by 0.7 eV on average."}, "notes": ["Whether the gap is direct is judged in the zone of the magnetic cell, which is twice as large as the crystal's primitive cell and folds its bands.", "HSE06 with spin–orbit coupling isn't set up here for magnets.", "Spin–orbit coupling, which is left out, may change this gap."], "caution": "The crystal's structure or ground state is in some doubt; see the notes after the results.", "structure": {"cell": {"a": 11.985, "b": 3.276, "c": 10.026, "beta": 117.48}, "sites": [["Cu", "2a", 0, 0, 0], ["Ta", "4i", 0.3137, 0, 0.7068], ["S", "4i", 0.0123, 0, 0.2324], ["S", "4i", 0.214, 0, 0.1256], ["S", "4i", 0.3422, 0, 0.4636]], "relaxed_in": "r²SCAN+rVV10", "starting_structure": "a calculated one from the Alexandria database"}, "values": {"band_gap_eV": 0.31, "gap_type": "indirect, but nearly direct", "least_direct_gap_eV": 0.33, "band_gap_with_spin_orbit_eV": null, "sizes_of_the_largest_moments_within_atomic_spheres_μB": {"Cu": 0.35}}, "ground_state": {"method": "r²SCAN+rVV10", "program": "dft", "energy_above_hull_meV_per_atom": 70, "band_gap_eV": 0.0, "band_gap_with_spin_orbit_eV": 0.0, "magnetic_order": "antiferromagnetic"}, "notes_on_the_results": {"notes": ["The remaining notes are on the crystal's structure and ground state.", "Only some starts reach its moments, and DFT often gives such a metal moments that the real one lacks, so this one's may not be real."]}, "run_times": {"this_property": ["HSE06 single point with band energies, 2 runs (18 atoms, 48 k-points, spin-polarised): 50 s (bands at 10 k-points) and 54 s (bands at 7 k-points) on 32 vCPUs (AMD EPYC).", "PBEsol+U single point (18 atoms, 8 k-points, spin-polarised): 8 s on 4 vCPUs (AMD EPYC).", "HSE06 single point (18 atoms, 48 k-points, spin-polarised): 47 s on 32 vCPUs (AMD EPYC).", "Together these used 81 vCPU-minutes."]}}